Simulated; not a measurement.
{"formula": "Sr2FeGaO5", "space_group": "Cmc2_1", "property": "Bader charges", "method": {"name": "r²SCAN+U (U = 2.5 eV on Fe), with Bader's analysis of the density", "program": "our DFT code", "known_error": "In our tests on over 100 crystals, our DFT code's and VASP's mean charges of an element differed by 0.01 e in the median, and by about 0.3 e at most, in perchlorates, where our DFT code's match a calculation with all the electrons."}, "notes": ["Sites are numbered by element in the order of the structure's list, and are given only where an element's atoms differ by 0.05 e or more.", "A Bader charge is not an oxidation state: in a salt it's usually smaller, and in an alloy it also counts how the atoms share the space.", "Our own script averages the atoms' charges, and gives any maximum of the density on a bond between two like atoms of a non-metal or metalloid to those atoms.", "The remaining notes are on the crystal's structure and ground state.", "In our tests on oxides, the gap in r²SCAN with a U missed measured ones by 0.5 eV on average, and was about as often too wide as too narrow.", "r²SCAN+U can choose the wrong magnetic order, or give one to a crystal that really has none."], "values": {"mean_charges_e": {"Sr": 1.6, "Fe": 1.81, "Ga": 1.86, "O": -1.37}, "charges_of_unlike_sites_e": {"O1": -1.35, "O2": -1.36, "O3": -1.39, "O4": -1.36, "O5": -1.4}, "mean_basin_volumes_Å3": {"Sr": 15.6, "Fe": 8.4, "Ga": 8.5, "O": 14.0}}, "structure": {"cell": {"a": 3.233, "b": 14.272, "c": 10.26}, "sites": [["Sr", "4a", 0, 0.1103, 0], ["Sr", "4a", 0, 0.1336, 0.3745], ["Fe", "4a", 0, 0.2206, 0.6579], ["Ga", "4a", 0, 0.4431, 0.2305], ["O", "4a", 0, 0.0518, 0.6397], ["O", "4a", 0, 0.2866, 0.0359], ["O", "4a", 0, 0.3159, 0.29], ["O", "4a", 0, 0.3504, 0.6803], ["O", "4a", 0, 0.4995, 0.8883]], "relaxed_in": "r²SCAN+U (U = 2.5 eV on Fe)", "starting_structure": "a calculated one from the Alexandria database"}, "ground_state": {"method": "r²SCAN+U", "program": "our DFT code", "energy_above_hull_meV_per_atom": 74, "magnetic_order": "antiferromagnetic"}, "run_times": {"this_property": ["Our DFT code, r²SCAN+U single point with Bader charges (36 atoms, 96 k-points, spin-polarised): 88 s on 16 vCPUs (AMD EPYC)."]}}